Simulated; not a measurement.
{"formula": "Cd2GeBr6", "space_group": "P-31m", "property": "orbital make-up of the electronic states", "method": {"name": "r²SCAN+rVV10, with Löwdin's projections of the states", "program": "our DFT code", "known_error": "In our tests on 61 crystals, our DFT code and VASP agreed within 0.05 eV on a centre and 1 point on a share nine times in ten, but another choice of orbitals often changes a share by 10 to 60% of itself, and typically moves a centre by 0.1 eV, or by 0.3 for an early metal's d and 0.7 for a metal's p."}, "notes": ["Our DFT code projects the states on free atoms' orbitals, made orthogonal by Löwdin's method, and our own script averages over energy, so counts and shares are approximate.", "A shell's centre is the mean energy of the middle 80% of its filled states, over all its element's atoms, and its marks are the means around their 10% and 90% points. Its count includes its share of the bonds, so a formally empty shell has one too.", "In our tests against measurement (in arXiv:1505.05245 and arXiv:2007.11150), r²SCAN put the d states of Zn and Cd 1.6 to 3.2 eV too high.", "Energies are from the valence-band top, and states are counted down to −17 eV. A shell may have gaps between its marks, so its centre is a mean and needn't be a level. Weight in a distant band can pull a mark far out, and the centre too.", "The shares of the highest filled and the lowest empty state are means over any states that are degenerate with them. Those within 0.3 eV can differ, since a flatter band nearby can outweigh that state.", "These states are calculated without spin–orbit coupling, which would split Br 4p.", "The remaining notes are on the crystal's structure and ground state.", "The gap of a halide in r²SCAN+rVV10 is typically 25 to 35% too narrow, by our tests."], "caution": "Some of these results are doubtful; see the notes after them.", "values": {"filled_shells": {"Cd 4d": {"electrons_per_atom": 10.0, "centre_eV": -8.0, "lower_mark_eV": -8.2, "upper_mark_eV": -7.8}, "Ge 4s": {"electrons_per_atom": 2.0, "centre_eV": -6.15, "lower_mark_eV": -9.1, "upper_mark_eV": -0.3}, "Ge 4p": {"electrons_per_atom": 1.7, "centre_eV": null, "lower_mark_eV": null, "upper_mark_eV": -2.4}, "Br 4p": {"electrons_per_atom": 5.5, "centre_eV": -2.41, "lower_mark_eV": -4.4, "upper_mark_eV": -1.1}}, "shares_within_0.3_eV_of_the_valence_band_top_percent": {"Br 4p": 75, "Ge 4s": 24, "the rest": 1}, "shares_within_0.3_eV_of_the_conduction_band_bottom_percent": {"Br 4p": 25, "Ge 4p": 1, "the rest": 73}, "shares_of_the_highest_filled_state_percent": {"Br 4p": 75, "Ge 4s": 24, "the rest": 1}, "shares_of_the_lowest_empty_state_percent": {"Br 4p": 24, "Ge 4s": 1, "the rest": 76}}, "structure": {"cell": {"a": 6.908, "c": 6.3}, "sites": [["Cd", "2c", "1/3", "2/3", 0], ["Ge", "1a", 0, 0, 0], ["Br", "6k", 0.3368, 0, 0.251]], "relaxed_in": "r²SCAN+rVV10", "starting_structure": "a calculated one from the Alexandria database"}, "ground_state": {"method": "r²SCAN+rVV10", "program": "our DFT code", "energy_above_hull_meV_per_atom": 10, "magnetic_order": "none"}, "notes_on_the_results": {"notes": ["Part of Ge 4p lies far down, among the s bands, which pull its lower mark down to −14.5 eV, and can pull its centre too, which comes out at −4.50 eV, so neither is given as a value.", "The rest of the states lies in shells that aren't named, such as most elements' outer s, or in no orbital, as between the atoms. At the conduction-band bottom it is so large that the named shells are a poor description. Most metals' empty p shells aren't projected on, so their neighbours' counts and shares take in part of that weight."]}, "run_times": {"this_property": ["Our DFT code, r²SCAN+rVV10 single point with density of states (9 atoms, 100 k-points, 900-point k-mesh for the density of states): 21 s on 16 vCPUs (Intel Xeon)."]}}